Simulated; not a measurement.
{"formula": "TaCoAu", "space_group": "Cmcm", "property": "electric field gradients and quadrupole couplings", "method": {"name": "r²SCAN", "program": "dft", "known_error": "These runs use the DFT code's usual PAW data, as the ground state did."}, "notes": ["The gradients are for atoms at rest. Vzz is the tensor's principal value of largest size. A coupling is the size of eQVzz/h, for the isotope's tabulated quadrupole moment Q (Stone, IAEA, INDC(NDS)-0833, 2021).", "Spin–orbit coupling is left out, which can move the gradients at and beside Ta and Au. In our tests it moved some heavy elements' by next to nothing, and Bi's in Bi₂Se₃ by over half.", "The gradients are those of the magnetic state, whose order, uneven filling of the orbitals or slight distortion can give a site a gradient or an asymmetry that the structure's symmetry forbids. Where it makes a site's atoms differ, the largest is given. An NQR line leaves out the hyperfine field of that order, which would split it.", "The remaining notes are on the crystal's structure and ground state.", "r²SCAN puts the magnetic metals Cr, Fe and Co too low in energy beside many of their compounds, so one that has been made can seem unstable, most of all where that element is among its competing phases.", "A non-collinear magnetic order, of which none was calculated, may be lower.", "r²SCAN can give a metal moments that are too large, or that the real one lacks, and can choose the wrong order."], "caution": "Some of these results are doubtful; see the notes after them.", "values": {"sites": {"Ta": {"Vzz_1e21_V_per_m2": 8.94, "asymmetry": 0.8, "isotope": "181Ta", "quadrupole_coupling_size_MHz": 685, "highest_NQR_line_MHz": 137}, "Co": {"Vzz_1e21_V_per_m2": 3.65, "asymmetry": 0.6, "isotope": "59Co", "quadrupole_coupling_size_MHz": 37.1, "highest_NQR_line_MHz": 7.65}, "Au": {"Vzz_1e21_V_per_m2": -15.5, "asymmetry": 0.21, "Vzz_axis": "along b (towards a neighbouring Co)", "isotope": "197Au", "quadrupole_coupling_size_MHz": 205, "highest_NQR_line_MHz": 103}}}, "structure": {"cell": {"a": 3.038, "b": 15.619, "c": 3.856}, "sites": [["Ta", "4c", 0, 0.0963, 0.25], ["Co", "4c", 0, 0.4581, 0.25], ["Au", "4c", 0, 0.2954, 0.25]], "relaxed_in": "r²SCAN", "starting_structure": "a calculated one from the Alexandria database"}, "ground_state": {"method": "r²SCAN", "program": "dft", "energy_above_hull_meV_per_atom": 71, "magnetic_order": "antiferromagnetic"}, "notes_on_the_results": {"notes": ["By Löwdin's projections in the DFT code, Au's d orbitals hold 9.61 electrons, and dxy + dx²−y² − (dxz + dyz)/2 − dz² is +0.04, with z along the axis of Vzz. These counts move charge from anions to cations, so they compare only between sites with like neighbours, and to about 0.03 electron. A positive imbalance makes Vzz more positive, but uneven p orbitals, which aren't counted, often outweigh it.", "The gradient at Au is less sure than the known error says. Those of linear gold(I) were 11 to 38% too small, and those of square-planar gold(III) up to 1.9 mm/s off, most of all where the measured one is near zero.", "At Ta and Co, a coarser mesh of k-points may change the gradient by up to a quarter, or by 0.04 × 10²¹ V/m² where it is small.", "Where the asymmetry is near 1, Vzz's sign and axis say little.", "The remaining notes are on the crystal's structure and ground state.", "In its magnetic order, a distortion strains the crystal by up to 1.1% and shifts atoms by up to 0.05 Å, which is averaged out in the structure that is given."]}, "run_times": {"this_property": ["r²SCAN single point with electric field gradients (12 atoms, 1,080 k-points, spin-polarised): 2.5 min on 16 vCPUs (Intel Xeon).", "r²SCAN single point with electric field gradients on a coarser k-mesh as a check (12 atoms, 576 k-points, spin-polarised): 4.0 min on 16 vCPUs (Intel Xeon).", "r²SCAN single point (12 atoms, 648 k-points, spin-polarised): 97 s on 16 vCPUs (Intel Xeon).", "Together these used 2.2 vCPU-hours."]}}